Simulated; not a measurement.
{"formula": "C11H10N2O6", "space_group": "P-1", "property": "refractive index and optical absorption", "method": {"name": "r²SCAN+rVV10 by independent particles, moved to HSE06's gap, without excitons, local fields, phonons or spin–orbit coupling", "program": "dft", "known_error": "In our tests on three crystals of molecules or rare-gas atoms the refractive index was 6 to 9% too high, partly because their relaxed cells are denser than the measured ones."}, "notes": ["Local fields, which are strong in a molecule or a molecular ion, would lower the index most along its bonds, and can halve the birefringence, though they hardly changed a carbonate's.", "The onsets rest on HSE06's gap, which is too narrow in such crystals, and leave out excitons, which lower a real edge and so take back much of that error, or reverse it. In our two tests, that gap lay 0.3 and 0.4 eV above the measured edge of absorption.", "Coordinates of k are in the reciprocal axes of the conventional cell.", "The remaining notes are on the crystal's structure and ground state.", "In a crystal of molecules, the gap in r²SCAN+rVV10 was typically 35 to 45% narrower than by G₀W₀ in our tests."], "values": {"refractive_index_at_long_wavelengths": 1.76, "electronic_permittivity": 3.11, "refractive_index_at_589_nm": 1.82, "refractive_index_at_589_nm_by_polarisation": {"at 41° from c": 1.66, "at 54° from a": 1.86, "at 45° from b": 1.92}, "birefringence_at_long_wavelengths": 0.212, "birefringence_at_589_nm": 0.264, "abbe_number": 16, "onset_of_direct_absorption_at_1_per_μm_eV": 3.38, "onset_above_band_gap_eV": 0.01, "onset_of_direct_absorption_at_10_per_μm_eV": 3.38, "direct_absorption_at_589_nm_per_μm": 0, "efficiency_of_an_ideal_solar_cell_0.5_μm_thick_by_direct_absorption_percent": 1.5}, "structure": {"cell": {"a": 7.46, "b": 7.418, "c": 10.007, "alpha": 99.45, "beta": 103.43, "gamma": 94.75}, "sites": [["C", "2i", -0.0015, 0.4199, 0.2326], ["C", "2i", 0.0186, 0.3133, 0.5995], ["C", "2i", 0.0284, 0.094, 0.2133], ["C", "2i", 0.0821, 0.5491, 0.3556], ["C", "2i", 0.1347, 0.9395, 0.1704], ["C", "2i", 0.1759, 0.5667, 0.8479], ["C", "2i", 0.1955, 0.3078, 0.6809], ["C", "2i", 0.2467, 0.3007, 0.1391], ["C", "2i", 0.2755, 0.4274, 0.8061], ["C", "2i", 0.3372, 0.1338, 0.0942], ["C", "2i", 0.3484, 0.6704, 0.5399], ["H", "2i", 0.0361, 0.7863, 0.4963], ["H", "2i", 0.0389, 0.8121, 0.1351], ["H", "2i", 0.2341, 0.6681, 0.9426], ["H", "2i", 0.2415, 0.9247, 0.2627], ["H", "2i", 0.2715, 0.6858, 0.6206], ["H", "2i", 0.3666, 0.801, 0.5048], ["H", "2i", 0.4141, 0.4178, 0.8646], ["H", "2i", 0.3824, 0.1528, 0.0006], ["H", "2i", 0.4603, 0.1267, 0.178], ["H", "2i", 0.4827, 0.6265, 0.5801], ["O", "2i", 0.1003, 0.926, 0.7336], ["O", "2i", 0.2142, 0.9684, 0.059], ["O", "2i", 0.2539, 0.5274, 0.4238], ["O", "2i", 0.2548, 0.0961, 0.5055], ["O", "2i", 0.3018, 0.4552, 0.1298], ["O", "2i", 0.4465, 0.1427, 0.7101], ["N", "2i", 0.0929, 0.2674, 0.1924], ["N", "2i", 0.3062, 0.1719, 0.6289]], "relaxed_in": "r²SCAN+rVV10", "starting_structure": "a measured one from the Crystallography Open Database"}, "ground_state": {"method": "r²SCAN+rVV10", "program": "dft", "energy_above_hull_meV_per_atom": 377, "magnetic_order": "none"}, "notes_on_the_results": {"notes": ["Every transition is moved up by 0.87 eV, which makes the least direct gap 3.38 eV, as in HSE06. That is also its band gap, to within 0.02 eV.", "The transition across r²SCAN+rVV10's least direct gap, at the zone-boundary point k = (0, 0, 0.5), is weak: its Kane energy 2|p|²/m is 0.35 eV, as a mean over polarisations. The first transition at that point whose mean Kane energy is 1 eV or more lies 2.11 eV higher. But absorption is strong just above that gap, so the transition across the least direct gap doesn't describe the edge.", "Some polarisation reaches 1 per μm at 3.38 eV, and at 4.34 eV all of them do, a spread of 0.97 eV. The first polarisation lies at 49° from c and the last at 8° from c, 51° apart. In between, the strongest absorption falls back to 0.00 per μm, at 3.77 eV.", "Up to 10 eV, the mean ε₂, smoothed by 0.1 eV, has 6 peaks, of which the lowest in energy and the most prominent are 1.6 at 3.5 eV, 1.6 at 4.5 eV, 3.7 at 6.0 eV and 3.1 at 6.5 eV.", "The remaining notes are on the crystal's structure and ground state.", "Its volume ends 5% smaller than in the measured structure from which it began. The calculation leaves out thermal and zero-point expansion."]}, "run_times": {"this_property": ["HSE06 single point with band energies (58 atoms, 18 k-points, bands at 7 k-points): 25 s on 32 vCPUs (AMD EPYC).", "r²SCAN+rVV10 single point with independent-particle optics (58 atoms, 40 k-points, 233 bands, k·p interpolation between the k-points): 30 s on 16 vCPUs (AMD EPYC).", "r²SCAN+rVV10 single point with independent-particle optics (58 atoms, 40 k-points, 1 k-point for the optics, 80 empty bands): 37 s on 16 vCPUs (Intel Xeon).", "Together these used 31 vCPU-minutes."]}}